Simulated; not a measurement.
{"material": "I-42d SiO₂(110) on Pnma GeSe(100)", "family": "junctions of semiconductors and insulators", "design": {"substrate": "GeSe", "film": "SiO2 I-42d", "fit": 1}, "method": "One abrupt interface between two stoichiometric slabs in vacuum, at 0 K, with the film strained to the substrate. Indices are on the axes of each space group's standard setting. Each crystal was relaxed beforehand in r²SCAN+rVV10 in VASP. The learned potential PET-MAD ranked its faces and endings, and with D3 chose the arrangement, and but for magnetic metals and some other magnets set the film's thinning and inner displacements and each slab's far face, which DFT holds as they are. r²SCAN+rVV10 in our DFT code (PAW, 480 eV, dipole correction) relaxed up to 6 Å on each side of the interface, and the same atoms of each slab alone, for up to three pairs of endings. The values are those of the pair with the highest work of separation less the cost of its two cuts, which is the potential's less what the bare slabs gain in DFT. That pair's bare film is then compared, by its shape, with a table, made once beforehand, of the substrates that this library's calculations relaxed for the same cut of its face. Here the most like of them lies clearly above the lowest in a cell that tiles this one, of those with no more paired anions. So the film is also started from that lowest slab, strained to fit, and relaxed and run in the same way as the search's. It ends 0.91 J/m² lower, so the work of separation, the film's bare levels and the dipole are that film's. The field that carries the film's band edges to the interface in the joined cell is still fitted with the search's own film. Band edges are those of the unstrained bulk crystals in HSE06, plus any spin–orbit shift, lined up by the atoms' potentials in each slab's middle, and followed to the interface along any field there. The spin–orbit shifts of GeSe are from r²SCAN in VASP.", "check_against_measurements": {"summary": "The valence offsets were compared with published measurements on 103 pairs, whatever face was measured, and the conduction offsets on 40, many of them derived from measured gaps. They were 0.91 and 0.93 eV off (root mean square). Half of the valence offsets were within 0.38 eV, but 19 missed by over 1 eV, and the worst by 3.9 eV. Sorted afterwards, those with a face that is said to be made neutral by a partly filled plane, or with a warning of a field, did no better than predicting no change, and those with a gap of over 6 eV were about 1.2 eV off. The work and the dipole are unchecked. About a fifth of the library was added after this comparison: most of its magnets, ordered alloys and semimetals, every crystal of over 24 atoms, and those with Pr, Nd or a noble gas.", "properties": {"valence offset": {"bar": "missed, with a mean error in a change of 0.92 eV, against a bar of 0.35 and 1.76 for predicting no change", "least_change_taken_as_resolved": "0.95 eV"}, "conduction offset": {"bar": "missed, with a mean error in a change of 0.70 eV, against a bar of 0.35 and 1.42 for predicting no change", "least_change_taken_as_resolved": "0.95 eV"}}}, "known_limit": "Our DFT code often warns that a k-mesh, which is shifted off Γ, lacks the crystal's symmetry. For 107 bulk crystals with that warning, the HSE06 gaps were within 0.1 eV of VASP's. Its effect on the slabs is untested.", "warnings": ["Nothing tests how far the two crystals would react in time, or whether this interface could be grown. Other faces, endings or oxygen contents can give very different values."], "caution": "Some of these results are doubtful; see the notes after them.", "substrate": {"formula": "GeSe", "space_group": "Pnma", "lattice_lengths_A": [10.904, 3.785, 4.571], "face": "(100)", "cells_in_the_ending": 1, "outer_planes_before_relaxing": "GeSe, GeSe at 2.6 Å", "on_the_relaxed_bare_face": "each element's outermost atom lies at a depth of 0.0 Å for Ge and 0.2 Å for Se", "hse06_gap_eV": 1.33, "r2scan_rvv10_gap_without_spin_orbit_coupling_eV": 1.04, "spin_orbit_coupling_included": true, "bare_ionisation_energy_eV": 4.96, "bare_electron_affinity_eV": 3.63}, "film": {"formula": "SiO2", "space_group": "I-42d", "lattice_lengths_A": [4.886, 4.886, 7.298], "face": "(110)", "cells_in_the_ending": 1, "outer_planes_before_relaxing": "O, Si at 0.5 Å, O at 1.0 Å, O at 1.7 Å", "on_the_relaxed_bare_face": "each element's outermost atom lies at a depth of 0.0 Å for O and 1.2 Å for Si", "note": "The lattice lengths are the unstrained crystal's, and the bare levels the strained film's.", "hse06_gap_eV": 7.83, "r2scan_rvv10_gap_without_spin_orbit_coupling_eV": 6.53, "spin_orbit_coupling_included": false, "bare_ionisation_energy_eV": 9.66, "bare_electron_affinity_eV": 1.83}, "fit": "4 cells of SiO₂(110) on 6 of GeSe(100), with [001] along [010], in 103.8 Å² and 252 atoms; the film is strained by +3.7% and −0.8% in the plane and −2.2% along its normal", "values": {"valence_offset_eV": null, "conduction_offset_eV": null, "work_of_separation_J_per_m2": null, "shortest_distance_across_A": null, "interface_dipole_eV": null, "alignment": null}, "standard_errors": {}, "definitions": {"valence_offset_eV": "The film's valence edge less the substrate's.", "conduction_offset_eV": "The film's conduction edge less the substrate's.", "work_of_separation_J_per_m2": "The energy to part the interface into two relaxed slabs, with the film still strained.", "shortest_distance_across_A": "The shortest distance between an atom of the substrate and one of the film.", "interface_dipole_eV": "How far joining raises the film's levels against the substrate's, from where a common vacuum level puts them."}, "search": ["GeSe ends, before relaxing and in one cell of its face, in GeSe, GeSe at 2.6 Å", "SiO₂ ends, before relaxing and in one cell of its face, in O, Si at 0.5 Å, O at 1.0 Å, O at 1.7 Å"], "other_endings": [], "bonding": null, "structure": {"cell_A": [[7.571, 0.0, 0.0], [0.0, 13.713, 0.0], [0.0, 0.0, 60.48]], "symbols": "Ge Se Se Ge Ge Se Se Ge Ge Se Se Ge Ge Se Se Ge Ge Se Se Ge Ge Se Se Ge Ge Se Se Ge Ge Se Se Ge Ge Se Se Ge Ge Se Se Ge Ge Se Se Ge Ge Se Se Ge Ge Se Se Ge Ge Se Se Ge Ge Se Se Ge Ge Se Se Ge Ge Se Se Ge Ge Se Se Ge Ge Se Se Ge Ge Se Se Ge Ge Se Se Ge Ge Se Se Ge Ge Se Se Ge Ge Se Se Ge Ge Se Se Ge Ge Se Se Ge Ge Se Se Ge Ge Se Se Ge Ge Se Se Ge Ge Se Se Ge O Si O O Si O O Si O O Si O O Si O O Si O O Si O O Si O O Si O O Si O O Si O O Si O O Si O O Si O O Si O O Si O O Si O O Si O O Si O O Si O O Si O O Si O O Si O O Si O O Si O O Si O O Si O O Si O O Si O O Si O O Si O O Si O O Si O O Si O O Si O O Si O O Si O O Si O O Si O O Si O O Si O O Si O O Si O O Si O", "substrate_atoms": 120, "positions_from_the_learned_potential_A": [[2.83, 2.82, 7.77], [0.94, 4.54, 7.99], [2.84, 2.26, 10.25], [0.94, 0.55, 10.46], [2.84, 4.04, 13.29], [0.95, 2.34, 13.56], [2.84, 0.05, 15.79], [0.95, 1.75, 16.05], [2.84, 2.82, 18.74], [0.95, 4.52, 19.01], [2.84, 2.23, 21.24], [0.95, 0.53, 21.51], [2.84, 4.04, 24.19], [0.95, 2.34, 24.46], [2.84, 0.05, 26.69], [0.95, 1.75, 26.96], [2.93, 3.34, 29.12], [0.93, 4.81, 29.89], [2.53, 3.45, 32.95], [0.68, 1.28, 33.07], [2.83, 7.39, 7.77], [0.94, 9.11, 7.99], [2.84, 6.83, 10.25], [0.94, 5.12, 10.46], [2.84, 8.61, 13.29], [0.95, 6.91, 13.56], [2.84, 4.62, 15.79], [0.95, 6.33, 16.05], [2.84, 7.39, 18.74], [0.95, 9.09, 19.01], [2.84, 6.81, 21.24], [0.95, 5.1, 21.51], [2.84, 8.61, 24.19], [0.95, 6.91, 24.46], [2.84, 4.62, 26.69], [0.95, 6.33, 26.96], [2.82, 7.6, 29.78], [0.98, 9.32, 29.86], [2.72, 7.16, 32.29], [0.96, 5.33, 32.38], [2.83, 11.96, 7.77], [0.94, 13.68, 7.99], [2.84, 11.4, 10.25], [0.94, 9.69, 10.46], [2.84, 13.18, 13.29], [0.95, 11.48, 13.56], [2.84, 9.19, 15.79], [0.95, 10.9, 16.05], [2.84, 11.96, 18.74], [0.95, 13.66, 19.01], [2.84, 11.38, 21.24], [0.95, 9.67, 21.51], [2.84, 13.18, 24.19], [0.95, 11.48, 24.46], [2.84, 9.19, 26.69], [0.95, 10.9, 26.96], [2.93, 12.23, 30.81], [1.05, 0.25, 30.69], [2.61, 12.28, 33.42], [1.13, 9.86, 33.1], [6.62, 2.82, 7.77], [4.73, 4.54, 7.99], [6.62, 2.26, 10.25], [4.73, 0.55, 10.46], [6.62, 4.04, 13.29], [4.73, 2.34, 13.56], [6.62, 0.05, 15.79], [4.73, 1.75, 16.05], [6.62, 2.82, 18.74], [4.73, 4.52, 19.01], [6.62, 2.23, 21.24], [4.73, 0.53, 21.51], [6.62, 4.04, 24.19], [4.73, 2.34, 24.46], [6.62, 0.05, 26.69], [4.73, 1.75, 26.96], [6.58, 3.09, 29.79], [4.75, 4.81, 29.79], [6.48, 2.91, 32.32], [4.71, 1.14, 32.88], [6.62, 7.39, 7.77], [4.73, 9.11, 7.99], [6.62, 6.83, 10.25], [4.73, 5.12, 10.46], [6.62, 8.61, 13.29], [4.73, 6.91, 13.56], [6.62, 4.62, 15.79], [4.73, 6.33, 16.05], [6.62, 7.39, 18.74], [4.73, 9.09, 19.01], [6.62, 6.81, 21.24], [4.73, 5.1, 21.51], [6.62, 8.61, 24.19], [4.73, 6.91, 24.46], [6.62, 4.62, 26.69], [4.73, 6.33, 26.96], [6.73, 7.87, 29.13], [4.78, 9.33, 29.94], [6.4, 7.6, 32.84], [4.66, 5.56, 32.83], [6.62, 11.96, 7.77], [4.73, 13.68, 7.99], [6.62, 11.4, 10.25], [4.73, 9.69, 10.46], [6.62, 13.18, 13.29], [4.73, 11.48, 13.56], [6.62, 9.19, 15.79], [4.73, 10.9, 16.05], [6.62, 11.96, 18.74], [4.73, 13.66, 19.01], [6.62, 11.38, 21.24], [4.73, 9.67, 21.51], [6.62, 13.18, 24.19], [4.73, 11.48, 24.46], [6.62, 9.19, 26.69], [4.73, 10.9, 26.96], [6.79, 12.16, 30.31], [4.84, 0.11, 30.51], [6.62, 11.32, 32.67], [4.84, 9.56, 32.48], [0.13, 9.54, 52.71], [7.15, 10.66, 51.85], [0.26, 12.08, 51.54], [5.8, 10.57, 50.97], [4.94, 9.33, 50.38], [2.16, 11.63, 49.82], [0.22, 13.28, 49.19], [6.9, 7.66, 48.64], [0.31, 8.85, 48.16], [2.2, 10.58, 47.41], [1.25, 9.35, 46.94], [5.98, 11.56, 46.46], [0.3, 9.84, 45.73], [6.93, 11.07, 45.25], [0.3, 12.29, 44.77], [5.98, 10.58, 44.03], [5.04, 9.35, 43.56], [2.2, 11.56, 43.08], [0.3, 13.27, 42.35], [6.93, 7.64, 41.87], [0.3, 8.86, 41.39], [2.2, 10.58, 40.65], [1.25, 9.35, 40.18], [5.95, 11.55, 39.68], [0.26, 9.79, 38.98], [6.93, 11.02, 38.52], [0.38, 12.21, 38.1], [6.02, 10.52, 37.28], [5.05, 9.4, 36.65], [2.34, 11.77, 36.33], [0.06, 13.1, 35.73], [7.18, 7.99, 34.98], [0.55, 9.28, 34.79], [3.92, 12.97, 52.71], [3.37, 0.37, 51.85], [4.04, 1.79, 51.54], [2.02, 0.28, 50.97], [1.16, 12.75, 50.38], [5.95, 1.34, 49.82], [4.0, 3.0, 49.19], [3.12, 11.09, 48.64], [4.1, 12.28, 48.16], [5.98, 0.29, 47.41], [5.04, 12.78, 46.94], [2.2, 1.28, 46.46], [4.08, 13.27, 45.73], [3.14, 0.78, 45.25], [4.09, 2.0, 44.77], [2.2, 0.29, 44.03], [1.25, 12.78, 43.56], [5.98, 1.28, 43.08], [4.08, 2.99, 42.35], [3.14, 11.07, 41.87], [4.09, 12.29, 41.39], [5.98, 0.29, 40.65], [5.04, 12.78, 40.18], [2.17, 1.24, 39.75], [4.07, 13.28, 38.96], [3.09, 0.78, 38.52], [4.0, 2.02, 38.05], [2.06, 0.38, 37.31], [1.2, 12.8, 36.85], [5.89, 1.22, 36.38], [4.04, 2.96, 35.62], [3.64, 11.67, 35.35], [4.87, 12.66, 35.71], [0.13, 2.68, 52.71], [7.15, 3.8, 51.85], [0.26, 5.22, 51.54], [5.8, 3.71, 50.97], [4.94, 2.47, 50.38], [2.16, 4.77, 49.82], [0.22, 6.43, 49.19], [6.9, 0.8, 48.64], [0.31, 2.0, 48.16], [2.2, 3.72, 47.41], [1.25, 2.5, 46.94], [5.98, 4.7, 46.46], [0.3, 2.99, 45.73], [6.93, 4.21, 45.25], [0.3, 5.43, 44.77], [5.98, 3.72, 44.03], [5.04, 2.5, 43.56], [2.2, 4.7, 43.08], [0.3, 6.42, 42.35], [6.93, 0.78, 41.87], [0.3, 2.0, 41.39], [2.2, 3.72, 40.65], [1.25, 2.5, 40.18], [6.01, 4.74, 39.66], [0.33, 3.02, 38.95], [6.93, 4.21, 38.44], [0.24, 5.4, 37.8], [5.95, 3.66, 37.28], [4.98, 2.46, 36.84], [2.0, 4.65, 35.98], [0.37, 6.64, 35.44], [6.13, 13.66, 35.43], [6.14, 0.38, 33.87], [3.92, 6.11, 52.71], [3.37, 7.23, 51.85], [4.04, 8.65, 51.54], [2.02, 7.14, 50.97], [1.16, 5.9, 50.38], [5.95, 8.2, 49.82], [4.0, 9.86, 49.19], [3.12, 4.23, 48.64], [4.1, 5.42, 48.16], [5.98, 7.15, 47.41], [5.04, 5.93, 46.94], [2.2, 8.13, 46.46], [4.08, 6.42, 45.73], [3.14, 7.64, 45.25], [4.09, 8.86, 44.77], [2.2, 7.15, 44.03], [1.25, 5.93, 43.56], [5.98, 8.13, 43.08], [4.08, 9.84, 42.35], [3.14, 4.21, 41.87], [4.09, 5.43, 41.39], [5.98, 7.15, 40.65], [5.04, 5.93, 40.18], [2.22, 8.18, 39.6], [4.11, 6.44, 38.96], [3.15, 7.62, 38.41], [4.06, 8.81, 37.77], [2.24, 7.01, 37.22], [1.22, 5.92, 36.63], [5.93, 8.23, 35.98], [4.19, 10.15, 35.47], [3.24, 4.23, 35.02], [4.18, 5.47, 34.65]], "relaxed_positions_A": [[2.83, 2.82, 7.77], [0.94, 4.54, 7.99], [2.84, 2.26, 10.25], [0.94, 0.55, 10.46], [2.84, 4.04, 13.29], [0.95, 2.34, 13.56], [2.84, 0.05, 15.79], [0.95, 1.75, 16.05], [2.84, 2.82, 18.74], [0.95, 4.52, 19.01], [2.84, 2.23, 21.24], [0.95, 0.53, 21.51], [2.84, 4.04, 24.19], [0.95, 2.34, 24.46], [2.84, 0.05, 26.69], [0.95, 1.75, 26.96], [2.96, 3.31, 29.09], [0.94, 4.76, 29.84], [2.48, 3.42, 32.94], [0.72, 1.28, 33.11], [2.83, 7.39, 7.77], [0.94, 9.11, 7.99], [2.84, 6.83, 10.25], [0.94, 5.12, 10.46], [2.84, 8.61, 13.29], [0.95, 6.91, 13.56], [2.84, 4.62, 15.79], [0.95, 6.33, 16.05], [2.84, 7.39, 18.74], [0.95, 9.09, 19.01], [2.84, 6.81, 21.24], [0.95, 5.1, 21.51], [2.84, 8.61, 24.19], [0.95, 6.91, 24.46], [2.84, 4.62, 26.69], [0.95, 6.33, 26.96], [2.85, 7.54, 29.75], [0.98, 9.26, 29.84], [2.73, 7.12, 32.25], [0.92, 5.34, 32.32], [2.83, 11.96, 7.77], [0.94, 13.68, 7.99], [2.84, 11.4, 10.25], [0.94, 9.69, 10.46], [2.84, 13.18, 13.29], [0.95, 11.48, 13.56], [2.84, 9.19, 15.79], [0.95, 10.9, 16.05], [2.84, 11.96, 18.74], [0.95, 13.66, 19.01], [2.84, 11.38, 21.24], [0.95, 9.67, 21.51], [2.84, 13.18, 24.19], [0.95, 11.48, 24.46], [2.84, 9.19, 26.69], [0.95, 10.9, 26.96], [2.96, 12.19, 30.85], [1.13, 0.27, 30.73], [2.55, 12.26, 33.45], [1.19, 9.82, 33.1], [6.62, 2.82, 7.77], [4.73, 4.54, 7.99], [6.62, 2.26, 10.25], [4.73, 0.55, 10.46], [6.62, 4.04, 13.29], [4.73, 2.34, 13.56], [6.62, 0.05, 15.79], [4.73, 1.75, 16.05], [6.62, 2.82, 18.74], [4.73, 4.52, 19.01], [6.62, 2.23, 21.24], [4.73, 0.53, 21.51], [6.62, 4.04, 24.19], [4.73, 2.34, 24.46], [6.62, 0.05, 26.69], [4.73, 1.75, 26.96], [6.59, 3.04, 29.76], [4.76, 4.79, 29.75], [6.51, 2.88, 32.29], [4.71, 1.15, 32.87], [6.62, 7.39, 7.77], [4.73, 9.11, 7.99], [6.62, 6.83, 10.25], [4.73, 5.12, 10.46], [6.62, 8.61, 13.29], [4.73, 6.91, 13.56], [6.62, 4.62, 15.79], [4.73, 6.33, 16.05], [6.62, 7.39, 18.74], [4.73, 9.09, 19.01], [6.62, 6.81, 21.24], [4.73, 5.1, 21.51], [6.62, 8.61, 24.19], [4.73, 6.91, 24.46], [6.62, 4.62, 26.69], [4.73, 6.33, 26.96], [6.79, 7.8, 29.06], [4.83, 9.24, 29.91], [6.37, 7.62, 32.84], [4.69, 5.54, 32.83], [6.62, 11.96, 7.77], [4.73, 13.68, 7.99], [6.62, 11.4, 10.25], [4.73, 9.69, 10.46], [6.62, 13.18, 13.29], [4.73, 11.48, 13.56], [6.62, 9.19, 15.79], [4.73, 10.9, 16.05], [6.62, 11.96, 18.74], [4.73, 13.66, 19.01], [6.62, 11.38, 21.24], [4.73, 9.67, 21.51], [6.62, 13.18, 24.19], [4.73, 11.48, 24.46], [6.62, 9.19, 26.69], [4.73, 10.9, 26.96], [6.86, 12.17, 30.32], [4.85, 0.07, 30.51], [6.66, 11.29, 32.66], [4.82, 9.6, 32.43], [0.14, 9.54, 52.68], [7.15, 10.66, 51.82], [0.26, 12.08, 51.51], [5.81, 10.57, 50.94], [4.95, 9.33, 50.35], [2.17, 11.63, 49.79], [0.22, 13.28, 49.16], [6.91, 7.66, 48.61], [0.31, 8.85, 48.13], [2.2, 10.58, 47.39], [1.25, 9.35, 46.91], [5.98, 11.56, 46.43], [0.3, 9.85, 45.7], [6.93, 11.07, 45.22], [0.31, 12.29, 44.74], [5.98, 10.58, 44.0], [5.04, 9.35, 43.53], [2.2, 11.56, 43.05], [0.3, 13.27, 42.32], [6.93, 7.64, 41.84], [0.31, 8.86, 41.36], [2.2, 10.58, 40.62], [1.25, 9.35, 40.15], [5.96, 11.54, 39.68], [0.26, 9.78, 38.96], [6.93, 11.03, 38.5], [0.38, 12.22, 38.12], [6.02, 10.54, 37.27], [5.04, 9.41, 36.65], [2.33, 11.76, 36.35], [0.03, 13.09, 35.74], [7.17, 8.01, 34.97], [0.57, 9.28, 34.79], [3.92, 12.97, 52.68], [3.37, 0.37, 51.82], [4.04, 1.79, 51.51], [2.02, 0.29, 50.94], [1.16, 12.75, 50.35], [5.95, 1.34, 49.79], [4.0, 3.0, 49.16], [3.12, 11.09, 48.61], [4.1, 12.28, 48.13], [5.98, 0.29, 47.39], [5.04, 12.78, 46.91], [2.2, 1.28, 46.43], [4.08, 13.27, 45.7], [3.15, 0.78, 45.22], [4.09, 2.0, 44.74], [2.2, 0.29, 44.0], [1.25, 12.78, 43.53], [5.98, 1.28, 43.05], [4.08, 2.99, 42.32], [3.15, 11.07, 41.84], [4.09, 12.29, 41.36], [5.98, 0.29, 40.62], [5.04, 12.78, 40.15], [2.17, 1.24, 39.74], [4.07, 13.28, 38.94], [3.09, 0.78, 38.49], [4.0, 2.03, 38.04], [2.06, 0.38, 37.3], [1.19, 12.8, 36.85], [5.88, 1.22, 36.36], [4.02, 2.96, 35.61], [3.62, 11.66, 35.35], [4.85, 12.66, 35.72], [0.14, 2.68, 52.68], [7.15, 3.8, 51.82], [0.26, 5.22, 51.51], [5.81, 3.71, 50.94], [4.95, 2.47, 50.35], [2.17, 4.77, 49.79], [0.22, 6.43, 49.16], [6.91, 0.8, 48.61], [0.31, 2.0, 48.13], [2.2, 3.72, 47.39], [1.25, 2.5, 46.91], [5.98, 4.71, 46.43], [0.3, 2.99, 45.7], [6.93, 4.21, 45.22], [0.31, 5.43, 44.74], [5.98, 3.72, 44.0], [5.04, 2.5, 43.53], [2.2, 4.71, 43.05], [0.3, 6.42, 42.32], [6.93, 0.78, 41.84], [0.31, 2.0, 41.36], [2.2, 3.72, 40.62], [1.25, 2.5, 40.15], [6.01, 4.73, 39.65], [0.33, 3.02, 38.93], [6.92, 4.21, 38.42], [0.23, 5.42, 37.79], [5.94, 3.66, 37.26], [4.96, 2.47, 36.82], [1.98, 4.65, 35.98], [0.36, 6.65, 35.43], [6.11, 13.65, 35.41], [6.11, 0.35, 33.85], [3.92, 6.11, 52.68], [3.37, 7.23, 51.82], [4.04, 8.65, 51.51], [2.02, 7.14, 50.94], [1.16, 5.9, 50.35], [5.95, 8.2, 49.79], [4.0, 9.86, 49.16], [3.12, 4.23, 48.61], [4.1, 5.43, 48.13], [5.98, 7.15, 47.39], [5.04, 5.93, 46.91], [2.2, 8.13, 46.43], [4.08, 6.42, 45.7], [3.15, 7.64, 45.22], [4.09, 8.86, 44.74], [2.2, 7.15, 44.0], [1.25, 5.93, 43.53], [5.98, 8.13, 43.05], [4.08, 9.85, 42.32], [3.15, 4.21, 41.84], [4.09, 5.43, 41.36], [5.98, 7.15, 40.62], [5.04, 5.93, 40.15], [2.22, 8.17, 39.59], [4.11, 6.44, 38.94], [3.15, 7.62, 38.38], [4.06, 8.81, 37.78], [2.24, 7.01, 37.21], [1.2, 5.93, 36.61], [5.94, 8.25, 35.99], [4.18, 10.14, 35.47], [3.2, 4.22, 34.99], [4.14, 5.46, 34.64]], "largest_force_eV_per_A": 0.068}, "notes_on_the_results": {"warnings": ["The joined cell has rearranged, moving an atom of Se in GeSe by 1.6 Å and an atom of O in SiO₂ by 2.5 Å, and another search could end elsewhere.", "The calculated cell of GeSe differs in shape from its measured one by over 5%, so the fit and the strains may not be the real crystal's.", "Alone, the slab of SiO₂ has rearranged, moving an atom of O by 2.7 Å. Its bare levels are that slab's, and the work is measured against it.", "The joined cell is the search's own, and wasn't started again from the lower bare film, so it may not be the lowest. A lower one would have a higher work, and could have another line-up and dipole.", "The comparison with measurements had each search's own bare slabs and joined cell, so it doesn't test a work that is found this way."], "why_null": "Values of valence_offset_eV, conduction_offset_eV, work_of_separation_J_per_m2, interface_dipole_eV, alignment, shortest_distance_across_A and bonding that aren't known to be sound are left out."}, "run_times": ["structure search with the learned potential PET-MAD and D3 (252 atoms): 572 s on 16 vCPUs (AMD EPYC).", "r²SCAN+rVV10 potentials and edges of a bulk crystal in our DFT code, 2 runs (6 to 8 atoms): 6 to 7 s each on 16 vCPUs (AMD EPYC).", "HSE06 band edges of a bulk crystal in our DFT code, 2 runs (6 to 8 atoms): 8 to 10 s each on 16 vCPUs (AMD EPYC).", "r²SCAN+rVV10 relaxation of a slab in our DFT code, 3 runs (120 to 252 atoms): 140 to 1,270 s each on 16 vCPUs (AMD EPYC, Intel Xeon).", "r²SCAN+rVV10 single point of a slab in our DFT code (252 atoms): 501 s on 60 vCPUs (Intel Xeon).", "r²SCAN+rVV10 single point of a slab in our DFT code, 2 runs (120 to 132 atoms): 55 to 133 s each on 16 vCPUs (AMD EPYC, Intel Xeon).", "r²SCAN+rVV10 relaxation of the film that starts from the table's slab in our DFT code (132 atoms): 120 s on 16 vCPUs (Intel Xeon).", "r²SCAN+rVV10 single point of the film that starts from the table's slab in our DFT code (132 atoms): 66 s on 16 vCPUs (Intel Xeon).", "HSE06 band edges of GeSe, at listed points and over the zone, in our DFT code (8 atoms): 22 s on 16 vCPUs (Intel Xeon).", "HSE06 band edges of SiO₂, at listed points and over the zone, in our DFT code (6 atoms): 9 s on 16 vCPUs (AMD EPYC)."]}